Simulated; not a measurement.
{"material": "amorphous Si₇₄N₁₇H₉ at 2.413 g/cm³", "nominal_atomic_percent": {"H": 9.0, "N": 17.0, "Si": 74.0}, "how_its_cells_were_made": "Learned potentials (NEPs) cooled 6 melts of about 108 atoms (starting temperature 2800 to 3400 K) at 6.7 to 110 K/ps, at the stated density. Of several coolings of each, the amorphous one of lowest energy was annealed by the learned potential PET-MAD. The amorphous ones were 6 from NEP89. VASP, in r²SCAN+rVV10 without spin, then relaxed each glass's atoms at 0 K. Springs hindered gas molecules from forming while it was hot. The density is an input. So fast a quench leaves far more dangling bonds than a real film has, and the composition may really crystallise or unmix.", "cell": "Number 3 of 6. One cell's values scatter about the glass's.", "atoms_in_the_cell": {"H": 10, "N": 18, "Si": 80}, "structure": {"method": "A learned potential's quench, last relaxed in r²SCAN+rVV10 by our DFT code.", "cubic_cell_side_angstrom": 11.997, "positions_angstrom": {"H": [[11.01, 10.87, 6.01], [7.51, 11.31, 1.65], [1.25, 10.89, 3.31], [1.02, 11.52, 6.61], [10.2, 6.5, 9.69], [5.45, 10.71, 2.65], [5.15, 9.8, 9.1], [2.49, 3.42, 4.54], [4.07, 2.65, 6.17], [11.75, 9.26, 3.6]], "N": [[10.64, 10.85, 1.82], [11.2, 0.43, 3.98], [6.68, 1.3, 4.15], [7.21, 5.91, 4.69], [5.25, 3.73, 4.03], [9.36, 10.18, 4.17], [8.99, 0.63, 5.47], [6.18, 4.08, 6.55], [8.94, 3.2, 4.14], [9.24, 11.15, 7.79], [6.63, 10.45, 5.04], [0.05, 5.67, 11.64], [6.76, 0.49, 6.97], [0.15, 4.89, 8.92], [8.96, 1.01, 2.54], [3.46, 5.13, 5.64], [11.64, 1.66, 1.41], [11.08, 3.11, 10.91]], "Si": [[2.95, 8.41, 7.94], [11.8, 5.23, 1.33], [8.85, 7.14, 10.51], [2.61, 10.58, 8.79], [8.3, 3.95, 2.66], [2.04, 8.01, 4.27], [8.39, 1.54, 4.1], [3.07, 5.85, 1.85], [6.12, 10.87, 1.33], [0.27, 4.32, 10.57], [9.38, 3.23, 10.43], [5.06, 0.44, 11.93], [3.9, 11.82, 5.48], [8.05, 9.44, 5.08], [6.42, 6.8, 7.92], [1.28, 7.66, 6.43], [6.1, 4.83, 11.77], [3.87, 9.09, 3.27], [11.31, 8.29, 7.56], [3.9, 6.67, 4.9], [6.56, 0.26, 10.18], [3.47, 0.47, 7.65], [1.72, 1.87, 8.32], [10.95, 6.0, 8.29], [5.35, 7.0, 0.5], [9.11, 7.67, 2.31], [10.64, 0.53, 2.35], [10.73, 11.6, 8.61], [8.47, 0.59, 7.13], [1.8, 1.38, 10.62], [3.14, 7.7, 0.13], [9.12, 9.44, 7.24], [5.55, 2.54, 0.98], [10.38, 3.63, 5.04], [6.43, 3.32, 8.13], [5.39, 2.16, 3.29], [2.46, 3.56, 11.06], [1.05, 6.41, 2.89], [5.01, 9.76, 5.23], [6.45, 8.99, 11.96], [8.77, 2.79, 8.21], [8.72, 8.65, 0.25], [0.95, 7.08, 11.25], [9.5, 4.64, 6.96], [0.19, 0.66, 7.13], [11.76, 1.7, 5.1], [0.28, 9.89, 9.08], [2.52, 10.84, 2.54], [7.83, 8.35, 8.82], [3.12, 11.46, 10.96], [2.23, 9.92, 0.41], [7.34, 5.39, 6.31], [3.39, 0.85, 3.42], [10.42, 9.52, 2.98], [6.21, 0.12, 5.36], [5.67, 5.04, 9.45], [2.73, 7.09, 9.84], [11.69, 1.61, 11.63], [8.05, 1.97, 1.36], [9.53, 5.5, 1.56], [1.67, 2.33, 3.97], [3.03, 3.59, 1.28], [0.24, 9.26, 11.35], [5.16, 6.96, 2.84], [5.69, 1.11, 8.21], [10.35, 10.28, 0.21], [0.28, 4.77, 4.26], [10.23, 0.08, 10.8], [1.75, 5.28, 6.06], [0.67, 3.04, 1.98], [6.33, 4.98, 3.42], [7.33, 7.5, 3.9], [1.58, 4.22, 8.07], [4.81, 7.93, 6.66], [3.37, 4.91, 9.42], [8.36, 1.31, 11.2], [6.44, 9.92, 9.84], [4.69, 3.89, 5.66], [10.17, 11.47, 4.97], [8.42, 5.09, 11.51]]}}, "density": {"method": "It's an input.", "g_per_cm3": 2.41}, "pressure": {"method": "The static pressure at that density, in r²SCAN+rVV10 by our DFT code.", "known_error": "It was within 1.5 GPa of VASP's in 19 films. It depends on the quench, and isn't a prediction of a deposited film's stress.", "gpa": 1.6}, "thermal_conductivity": {"method": "Calculated by the harmonic theory of Allen and Feldman, in r²SCAN+rVV10 without spin, by our plane-wave PAW DFT code. That relaxed the cell's atoms again at its volume, to 0.003 eV/Å, and found its force constants by perturbation theory, at 500 eV and the k-point (¼, ¼, ¼). They were interpolated to 4×4×4 wavevectors. The long-ranged forces of the Born charges are left out in this cell, where the filled and empty levels at that k-point, which may be a defect's, lie within 0.5 eV, and the levels there are smeared by 0.05 eV. A mode's diffusivity sums its couplings to the others by the heat flux, and we gave that sum's delta function a Gaussian's standard deviation of 1.2 meV, which is four spacings of the lower half of the modes. The modes have Bose–Einstein statistics, and the structure is frozen at every temperature. Anharmonicity, the long free paths of sound waves, any electrons' heat and a film's interfaces are left out.", "known_error": "It failed its check, and can read far too low. For 17 films of silicon nitride, silicon and carbon at room temperature, it gave a median 0.7 of the measured value, and 0.4 to 1.0 for eight in ten. It told them apart no better than one constant does. Hydrogenated silicon came out at a third of the measured value, and a bulk diamond-like carbon at under a tenth. Three carbon films read 0.8 to 1.5 at room temperature, and 0.4 to 0.9 at 100 K.", "cautions": ["Some of these results are doubtful; see the notes after them."], "at_300_k_w_per_m_k": 0.737, "along_x_y_and_z_at_300_k_w_per_m_k": [0.664, 0.807, 0.74], "by_temperature_w_per_m_k": {"100 K": 0.411, "150 K": 0.558, "200 K": 0.647, "250 K": 0.702, "300 K": 0.737, "400 K": 0.777, "500 K": 0.798, "600 K": 0.81}, "notes_on_the_results": {"cautions": ["In this cell, halving or doubling the Gaussian changes the value at 100 K by 15%."]}}, "run_times": ["r²SCAN+rVV10 relaxation, perturbation theory and Allen–Feldman sums in our DFT code (108 atoms): 783 s on 16 vCPUs (AMD EPYC)."]}